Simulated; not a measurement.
{"formula": "In2TeSe", "space_group": "I4_1/amd", "property": "plasma frequency and Fermi velocity", "method": {"name": "r²SCAN+rVV10", "program": "The DFT code and BoltzTraP2 26.3.1", "known_error": "In our tests on 28 metals, its plasma frequencies missed the measured ones by 13% in the median and were mostly too high, most of all in the magnets Fe and FeSn, at 1.7 and 2.6 times the measured."}, "notes": ["BoltzTraP2 interpolated the bands from 100 irreducible k-points. The sums over the Fermi surface are at 300 K, without spin–orbit coupling. The plasma frequency is Drude's, unscreened. All electrons are taken to have one mean free path λ, which isn't calculated. Correlations that make electrons heavier are left out."], "values": {"plasma_frequency_eV": 5.65, "rms_fermi_velocity_1e5_m_per_s": 8.63, "resistivity_times_mean_free_path_1e-16_ohm_m2": 14.5, "lowest_plasma_frequency_eV": 5.41, "highest_plasma_frequency_eV": 6.1, "resistivity_times_mean_free_path_along_best_axis_1e-16_ohm_m2": 13.5, "resistivity_times_mean_free_path_along_worst_axis_1e-16_ohm_m2": 15.0}, "structure": {"origin_choice": 2, "cell": {"a": 6.04, "c": 11.969}, "sites": [["In", "8e", 0, 0.25, 0.1353], ["Te", "4a", 0, 0.75, 0.125], ["Se", "4b", 0, 0.25, 0.375]], "relaxed_in": "r²SCAN+rVV10", "starting_structure": "a calculated one from the Alexandria database"}, "ground_state": {"method": "r²SCAN+rVV10", "program": "dft", "energy_above_hull_meV_per_atom": 85, "magnetic_order": "none"}, "notes_on_the_results": {"notes": ["The plasma frequency is 5.41 eV in the ab plane and 6.10 along c, with a root mean square of 5.65. On their own k-mesh, these sums have 0.45 states per eV and atom at the Fermi level.", "The resistivity times λ is 15.0 × 10⁻¹⁶ Ω m² in the ab plane and 13.5 along c, with a harmonic mean of 14.5.", "The remaining notes are on the crystal's structure and ground state.", "The crystal's relaxation began in space group Fddd with 8 atoms in the primitive cell, and ended within 0.03 Å of the higher symmetry of space group I4_1/amd."]}, "run_times": {"this_property": ["r²SCAN+rVV10 single point with band energies (8 atoms, 200 k-points, bands at 46 k-points): 17 s on 4 vCPUs (AMD EPYC).", "r²SCAN+rVV10 single point with band energies, 2 runs (8 atoms, 200 k-points): 10 s (bands at 100 k-points) and 21 s (bands at 320 k-points) on 16 vCPUs (AMD EPYC).", "BoltzTraP2, band interpolation and Boltzmann transport, 2 runs (8 atoms, 4 bands): 8 s (100 irreducible k-points) and 9 s (46 irreducible k-points) on 4 vCPUs (AMD EPYC).", "Together these used 11 vCPU-minutes."]}}